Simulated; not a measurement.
{"formula": "Ca2Pd3AuSn4", "space_group": "P-4m2", "property": "orbital make-up of the electronic states", "method": {"name": "r²SCAN, with Löwdin's projections of the states", "program": "our DFT code", "known_error": "In our tests on 61 crystals, our DFT code and VASP agreed within 0.05 eV on a centre and 1 point on a share nine times in ten, but another choice of orbitals often changes a share by 10 to 60% of itself, and typically moves a centre by 0.1 eV, or by 0.3 for an early metal's d and 0.7 for a metal's p."}, "notes": ["Our DFT code projects the states on free atoms' orbitals, made orthogonal by Löwdin's method, and our own script averages over energy, so counts and shares are approximate.", "A shell's centre is the mean energy of the middle 80% of its filled states, over all its element's atoms, and its marks are the means around their 10% and 90% points. Its count includes its share of the bonds, so a formally empty shell has one too.", "Energies are from the Fermi level, and states are counted down to −12 eV, or −17 for Sn 5s and Sn 5p. A shell may have gaps between its marks, so its centre is a mean and needn't be a level. Weight in a distant band can pull a mark far out, and the centre too.", "Densities of states are of both spins, and are converged to about 5%, except beside narrow peaks and in dips. Those at the Fermi level are averaged over about 0.1 eV, so beside a steep edge they take in its tail.", "The rest of the states lies in shells that aren't named, such as most elements' outer s, or in no orbital, as between the atoms. Most metals' empty p shells aren't projected on, so their neighbours' counts and shares take in part of that weight.", "The empty d shell of Ca is projected on for the shares, and not for the counts.", "The d shell of Ca is wide enough to take in part of the neighbours' states, so its weight at the Fermi level can be too high.", "These states are calculated without spin–orbit coupling, which would split Au 5d and Sn 5p."], "structure": {"cell": {"a": 4.559, "c": 10.927}, "sites": [["Ca", "2g", 0, 0.5, 0.2436], ["Pd", "1a", 0, 0, 0], ["Pd", "2g", 0, 0.5, 0.6299], ["Au", "1b", 0.5, 0.5, 0], ["Sn", "1c", 0.5, 0.5, 0.5], ["Sn", "1d", 0, 0, 0.5], ["Sn", "2g", 0, 0.5, 0.8676]], "relaxed_in": "r²SCAN", "starting_structure": "a calculated one from the Alexandria database"}, "values": {"filled_shells": {"Pd 4d": {"electrons_per_atom": 9.4, "centre_eV": -3.37, "lower_mark_eV": -4.7, "upper_mark_eV": -2.0}, "Au 5d": {"electrons_per_atom": 9.6, "centre_eV": -5.14, "lower_mark_eV": -6.0, "upper_mark_eV": -3.5}, "Sn 5s": {"electrons_per_atom": 1.5, "centre_eV": -7.63, "lower_mark_eV": -9.6, "upper_mark_eV": -2.1}, "Sn 5p": {"electrons_per_atom": 3.0, "centre_eV": -2.98, "lower_mark_eV": -6.1, "upper_mark_eV": -0.5}}, "states_at_the_fermi_level_per_eV_per_atom": 0.4, "mean_states_per_eV_per_atom_in_ranges_from_the_fermi_level": {"−1.5 to 0 eV": 0.49, "−0.3 to 0 eV": 0.44, "0 to 0.3 eV": 0.44, "0 to 1.5 eV": 0.37}, "shares_at_the_fermi_level_percent": {"Sn 5p": 49, "Ca 3d": 18, "Pd 4d": 16, "Sn 5s": 5, "Au 5d": 3, "the rest": 9}, "states_at_the_fermi_level_per_eV_per_atom_of_its_element": {"Ca 3d": 0.36, "Pd 4d": 0.22, "Au 5d": 0.12, "Sn 5s": 0.054, "Sn 5p": 0.49}}, "ground_state": {"method": "r²SCAN", "program": "our DFT code", "energy_above_hull_meV_per_atom": 50, "magnetic_order": "none"}, "notes_on_the_results": {"notes": ["Within 1.5 eV of the Fermi level the density of states, per eV and atom and averaged over about 0.1 eV, is highest (0.55) at −1.35 eV. Within 1.5 eV of the Fermi level it is lowest (0.31) at +1.20 eV."]}, "run_times": {"this_property": ["Our DFT code, r²SCAN single point with density of states, 2 runs (10 atoms, 256 k-points, 1,350-point k-mesh for the density of states): 36 to 42 s each on 16 vCPUs (AMD EPYC).", "Of these, the runs added for the analysis of the shells (methods run: r²SCAN) used 9.6 vCPU-minutes.", "Of these, the runs added for the analysis of the Fermi level (methods run: r²SCAN) used 11 vCPU-minutes.", "A calculation may also rest on runs that weren't added for it."]}}